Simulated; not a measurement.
{"formula": "CsTlPbBr6", "space_group": "P312", "property": "effective masses", "method": {"name": "r²SCAN+rVV10 without spin–orbit coupling or phonons, as the bare bands' conductivity masses, averaged over each edge's carriers at 300 K", "program": "The DFT code and BoltzTraP2 26.3.1", "known_error": "We have no test on bands as narrow as its holes', whose masses depend strongly on the functional, and whose real carriers often hop as small polarons, while in our tests the electrons' masses of 12 semiconductors were 8% off HSE06's."}, "notes": ["A carrier's mass is the harmonic mean over directions.", "The distance to the next band is the least at one k-point, among the states within 0.1 eV of the edge.", "A density-of-states mass gives the effective density of states at 300 K, and can lie under the conductivity mass where a band isn't parabolic.", "Spin–orbit coupling on its heavy atoms can change the masses markedly.", "Coordinates of k are in the reciprocal axes of the conventional cell.", "The remaining notes are on the crystal's structure and ground state.", "The gap of a halide in r²SCAN+rVV10 is typically 25 to 35% too narrow, by our tests."], "values": {"electron_mass_mₑ": 1.4, "electron_masses_by_direction_mₑ": {"in the ab plane": 1.5, "along c": 1.1}, "electron_density_of_states_mass_mₑ": 1.2, "effective_density_of_conduction_states_at_300_K_per_cm3": 3.3e+19, "conduction_bottom_at": "Γ", "distance_to_the_next_conduction_band_eV": 2.67, "hole_mass_mₑ": 11, "hole_masses_by_direction_mₑ": {"in the ab plane": 9.7, "along c": 13}, "hole_density_of_states_mass_mₑ": 8.6, "effective_density_of_valence_states_at_300_K_per_cm3": 6.4e+20, "valence_top_at": "near k = (0.66, −0.33, 0.34)", "distance_to_the_next_valence_band_eV": 0.54}, "structure": {"cell": {"a": 7.585, "c": 7.463}, "sites": [["Cs", "1a", 0, 0, 0], ["Tl", "1d", "1/3", "2/3", 0.5], ["Pb", "1f", "2/3", "1/3", 0.5], ["Br", "6l", 0.0255, 0.3917, 0.2782]], "relaxed_in": "r²SCAN+rVV10", "starting_structure": "a calculated one from the Alexandria database"}, "ground_state": {"method": "r²SCAN+rVV10", "program": "dft", "energy_above_hull_meV_per_atom": 65, "magnetic_order": "none"}, "run_times": {"this_property": ["r²SCAN+rVV10 single point with band energies, 3 runs (9 atoms, 3×3×3 k-mesh): from 12 s (bands at 1 k-point) to 24 s (bands at 36 k-points) on 4 vCPUs (Intel Xeon), summing to 57 s.", "r²SCAN+rVV10 single point with band energies, 3 runs (9 atoms, 3×3×3 k-mesh): from 16 s to 37 s (both of those: bands at 320 k-points) on 16 vCPUs, summing to 81 s.", "BoltzTraP2, band interpolation and Boltzmann transport (9 atoms, 2 bands, 164 irreducible k-points): 3 s on 4 vCPUs (AMD EPYC).", "Together these used 26 vCPU-minutes."]}}